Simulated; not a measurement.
{"formula": "GaNbO4", "space_group": "C2/m", "property": "electronic permittivity and Born charges", "method": {"name": "HSE06 perturbation theory, with the ions held, on the structure from r²SCAN", "program": "dft", "known_error": "In our tests of HSE06 on 19 crystals without moments, the electronic permittivity was typically 2% from the measured one, and at worst 35% too low."}, "notes": ["The indices and the reflectance, at normal incidence, hold well below the gap and above the vibrations, and the polarisability is by Clausius and Mossotti's relation. A single permittivity is a mean over directions, and the single index and the reflectance follow from the mean electronic permittivity. The principal indices are listed lowest first, and the birefringence is their spread.", "Tensors have x along a and y in the plane of a and b, and a Born tensor is that of the atom at its site's listed position, with a row for each direction of the field. An element's sites are numbered in the structure's order.", "The structure's stability wasn't tested in HSE06.", "The remaining notes are on the crystal's structure and ground state.", "In a wide-gap oxide of Ti, V, Nb, Ta, Mo or W, the gap in r²SCAN is typically 0 to 15% below the measured edge of absorption, by our tests."], "values": {"electronic_permittivity": 3.97, "refractive_index": 1.99, "principal_refractive_indices": [1.936, 2.012, 2.03], "birefringence": 0.094, "reflectance_below_the_gap": 0.11, "electronic_polarisability_Å3_per_formula_unit": 8.87, "electronic_permittivity_tensor": [[3.83, 0, 0.13], [0, 4.12, 0], [0.13, 0, 3.97]], "born_charges_e": [{"site": "Ga", "mean": 3.75, "tensor": [[3.98, 0, -0.37], [0, 3.25, 0], [0.06, 0, 4.03]]}, {"site": "Nb", "mean": 5.83, "tensor": [[4.97, 0, 0.88], [0, 6.96, 0], [0.41, 0, 5.57]]}, {"site": "O1", "mean": -2.36, "tensor": [[-3.75, 0, -0.81], [0, -1.08, 0], [-0.75, 0, -2.26]]}, {"site": "O2", "mean": -2.14, "tensor": [[-0.98, 0, -0.2], [0, -1.13, 0], [0.04, 0, -4.31]]}, {"site": "O3", "mean": -2.36, "tensor": [[-2.51, 0, 0.43], [0, -2.57, 0], [0.2, 0, -2.01]]}, {"site": "O4", "mean": -2.72, "tensor": [[-1.72, 0, 0.06], [0, -5.43, 0], [0.03, 0, -1.02]]}]}, "structure": {"cell": {"a": 12.491, "b": 3.795, "c": 6.622, "beta": 107.9}, "sites": [["Ga", "4i", 0.1976, 0, 0.316], ["Nb", "4i", 0.1035, 0, 0.7323], ["O", "4i", 0.0543, 0, 0.3649], ["O", "4i", 0.1379, 0, 0.0162], ["O", "4i", 0.259, 0, 0.6454], ["O", "4i", 0.3621, 0, 0.2979]], "relaxed_in": "r²SCAN", "starting_structure": "a measured one from the Crystallography Open Database"}, "ground_state": {"method": "r²SCAN", "program": "dft", "energy_above_hull_meV_per_atom": 0, "magnetic_order": "none"}, "notes_on_the_results": {"notes": ["The remaining notes are on the crystal's structure and ground state.", "The crystal's relaxation began in space group C2 with 12 atoms in the primitive cell, and ended within 0.03 Å of the higher symmetry of space group C2/m."]}, "run_times": {"this_property": ["HSE06 single point (12 atoms, 16 k-points): 23 s on 16 vCPUs (AMD EPYC).", "HSE06 DFPT permittivity and Born charges with their ground state, 2 runs (12 atoms): 3.7 min (16 k-points) and 4.0 min (72 k-points) on 16 vCPUs (AMD EPYC).", "Together these used 2.1 vCPU-hours."]}}